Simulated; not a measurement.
{"formula": "ZrRhAu2", "space_group": "P4/nmm", "property": "optical response and colour of a metal", "method": {"name": "r²SCAN", "program": "dft", "known_error": "In our tests on 21 metals, its reflectance near 633 nm missed the measured one by 4 percentage points in the median, but by 19 to 28 in copper, TiN and AuAl₂, and in an earlier test by 38 in VN."}, "notes": ["The spectrum is that of independent particles, without local fields or spin–orbit coupling. The free electrons' damping isn't calculated, but taken as 0.1 eV. The transitions between bands are smeared by 0.1 eV, and their lifetimes, which would smooth peaks and dips, are left out.", "A reflectance is a flat surface's at normal incidence, and the colour is that of its mirror reflection in daylight. They and ε are means over polarisations. The film is free-standing and has that mean ε, and the sunlight is AM1.5G. The sphere is far smaller than the wavelength, and a value for a range is a mean over photon energy. The dip is the lowest clear local minimum from 390 to 750 nm, and its place is only rough.", "r²SCAN puts the filled d bands of Au too high, so any transitions from them begin too low, in a true metal by some tenths of an eV.", "The lowest plasmon is taken as the first energy at which ε₁ rises through zero with an ε₂ under 2, or under 5 if that zero is sharp. The strongest peak of energy loss can lie far higher. Over 8 eV ε₁ often grazes zero, so the plasmon can be many eV wide, and another zero could have counted. Its energy hasn't been tested against measurement."], "values": {"unscreened_plasma_energy_of_free_electrons_eV": 4.85, "least_unscreened_plasma_energy_over_polarisations_eV": 4.75, "polarisation_of_plasmon_and_onset": "none, as they are those of the mean ε", "lowest_plasmon_eV": 11.69, "interband_onset_eV": null, "reflectance_percent": {"450 nm": 52, "550 nm": 52, "633 nm": 47, "650 nm": 47}, "permittivity_at_633_nm": {"ε1": 9.2, "ε2": 18}, "dip_in_reflectance": {"wavelength_nm": 650, "reflectance_percent": 47}, "interband_ε2": {"0.5 eV": 41, "0.75 eV": 30, "1 eV": 18, "1.25 eV": 19, "1.5 eV": 20, "2 eV": 18, "3 eV": 16, "5 eV": 10}, "colour_CIELAB": {"L*": 77, "a*": -5, "b*": -1, "C*": 5}, "sunlight_absorbed_by_an_opaque_piece_percent": 45, "daylight_through_a_10_nm_film_percent": 20, "width_of_hyperbolic_range_eV": 0.0, "absorption_of_a_small_sphere_in_water_um2_per_um3": {"400 to 700 nm": 12, "700 to 1350 nm": 6.5}, "mean_interband_ε2_from_800_to_2500_nm": 25}, "structure": {"origin_choice": 2, "cell": {"a": 4.173, "c": 7.941}, "sites": [["Zr", "2c", 0.25, 0.25, 0.2224], ["Rh", "2a", 0.75, 0.25, 0], ["Au", "2b", 0.75, 0.25, 0.5], ["Au", "2c", 0.25, 0.25, 0.7586]], "relaxed_in": "r²SCAN", "starting_structure": "a guess, made by putting other elements into another crystal's structure, and relaxing or resizing it with learned potentials"}, "ground_state": {"method": "r²SCAN", "program": "dft", "energy_above_hull_meV_per_atom": 2, "magnetic_order": "none"}, "notes_on_the_results": {"notes": ["The free electrons' plasma energy is 4.85 eV (4.9 across c and 4.8 along c). The mean ε₁ first rises through zero at 1.17 eV, but with an ε₂ of 19 that is too damped to count as a plasmon. The lowest zero that is sharp, or has little loss, is the plasmon at 11.69 eV.", "Up to 8 eV, the mean ε₂ of the transitions between bands has a local peak of 24 at 2.4 eV. It is already over 1 at 0.3 eV, the lowest energy that is looked at, so no onset is given. A clear window, in which it stays under 1 just above the plasmon, is looked for only where the plasmon lies under 5 eV.", "At 633 nm, depending on the polarisation, it reflects 45% across c and 51% along c, a contrast of 5 points by the unrounded values.", "The absorption of a small sphere of it in water has no strong, clear peak between 0.5 and 5 eV, but rises to 52 μm² per μm³ by 5 eV. The sphere's plasmon needs ε₁ near −3.5 and a small ε₂.", "From 3.41 eV to 3.64 eV, ε₁ is negative for one polarisation and positive for another, and that is the widest of several such stretches. But to count as hyperbolic it has to be larger in size than ε₂ in both, and no such range is 0.05 eV wide. Within that stretch it comes nearest at 3.44 eV, where ε is 2.2 + 17i across c and −0.10 + 17i along c."]}, "run_times": {"this_property": ["r²SCAN single point with independent-particle optics (8 atoms, 432 k-points, 131 bands, k·p interpolation between the k-points): 86 s on 4 vCPUs (AMD EPYC)."]}}